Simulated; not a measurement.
{"formula": "CaBi4O9", "space_group": "P2/c", "property": "lattice thermal conductivity", "of": {"temperature_K": 600}, "method": {"name": "the phonons' Boltzmann equation with three-phonon, four-phonon and isotope scattering, and wave-like tunnelling between branches, on forces from r²SCAN", "program": "The DFT code, phono3py 4.13 and FourPhonon 1.3, with our own scripts for the force constants", "known_error": "In our tests near 300 K, some in PBEsol, crystals that were too anharmonic for this method or had imaginary modes came out at 0.3 to 4 times the measured value."}, "notes": ["The crystal is taken as perfectly ordered, and any mixing of its elements on one kind of site, as in a solid solution, would usually lower the conductivity, and greatly if their masses differ widely.", "An element's sites are numbered in the order in which the structure lists them.", "Wavevectors q are in the reciprocal axes of the conventional cell.", "The vibrations are calculated without spin–orbit coupling, which can shift them with such heavy atoms.", "The remaining notes are on the crystal's structure and ground state.", "The gap in r²SCAN is typically 20 to 30% too narrow, by our tests."], "caution": "Some of these results are doubtful; see the notes after them.", "values": {"conductivity_W_per_m_K": null}, "structure": {"cell": {"a": 8.248, "b": 5.712, "c": 11.406, "beta": 129.98}, "sites": [["Ca", "2e", 0, 0.2399, 0.25], ["Bi", "4g", 0.202, 0.2992, 0.0497], ["Bi", "4g", 0.3882, 0.2491, 0.8541], ["O", "2f", 0.5, 0.4274, 0.25], ["O", "4g", 0.1062, 0.4219, 0.6372], ["O", "4g", 0.1792, 0.0747, 0.1744], ["O", "4g", 0.2694, 0.047, 0.9523], ["O", "4g", 0.2896, 0.4846, 0.4449]], "relaxed_in": "r²SCAN", "starting_structure": "a calculated one from the Materials Project"}, "ground_state": {"method": "r²SCAN", "program": "dft", "energy_above_hull_meV_per_atom": 26, "magnetic_order": "none"}, "notes_on_the_results": {"notes": ["The conductivity isn't settled, since at 600 K the calculated widths of its phonons are on average 9.6% of their frequencies, and we trust this perturbation theory only up to 8%. The fitted force constants give no imaginary phonon.", "The solution itself came to 1.08 W/(m K), as a mean over directions. That and the figures below may be far off, and count as no values. In our tests, crystals that were too anharmonic mostly came out at 0.4 to 0.9 times their measured conductivities, but CuI at 4 times. The force constants were fitted to the forces in 70 randomly displaced supercells, with Born charges found by perturbation theory with r²SCAN.", "By direction, the solution came to 1.03 W/(m K) along a, 1.00 along b and 1.19 along c, and its principal values are 1.00, 1.02 and 1.23. The lowest lies along b.", "The heat capacity is 2.67 MJ/(m³ K). In displacements as large as classical thermal motion's, the cubic forces are 23% of the harmonic ones. The strongest bonds set that figure, which says little of a loosely held atom. Over all the modes, most of which carry little heat, the phonons' widths are on average 9.6% of their frequencies. Four-phonon collisions make 17% of the scattering of those that carry the heat.", "Half of the heat is carried by phonons below 37 cm⁻¹, and nine tenths below 298, in a spectrum that reaches 627. Half is carried by free paths of over 7.8 nm, in modes that hold 0.43% of the heat capacity. Half is carried by phonons that are faster than 2.0 km/s, and half by those that live longer than 3.5 ps. These medians follow whichever modes still carry the heat, so more scattering can raise them.", "By frequency, in steps of 50 cm⁻¹ from zero, the shares of the heat are 64, 15, 4, 3, 2, 1, 2, 2 and 2%, with 4% above 450. By branch, counted from the lowest at each wavevector, the first 6 carry 21, 25, 20, 5, 1 and 1%, and the other 78 together 27%.", "These are the 8 modes with the largest shares of the heat on this mesh of 225 wavevectors, each with its number of equivalent wavevectors, its frequency, speed and lifetime, and their joint share: branch 3 at q = (0, 0, 1/5), ×2, 36 cm⁻¹, 4.4 km/s, 9.0 ps, 6.0%; branch 3 at q = (1/5, 0, −1/5), ×2, 33 cm⁻¹, 3.8 km/s, 6.4 ps, 3.4%; branch 2 at q = (1/5, 0, −1/5), ×2, 20 cm⁻¹, 2.3 km/s, 16 ps, 3.1%; branch 3 at q = (0, 1/9, 1/5), ×4, 42 cm⁻¹, 3.7 km/s, 3.8 ps, 2.9%; branch 1 at q = (0, 0, 1/5), ×2, 18 cm⁻¹, 2.2 km/s, 14 ps, 2.5%; branch 2 at q = (0, 1/9, 1/5), ×4, 25 cm⁻¹, 2.4 km/s, 8.0 ps, 2.4%; branch 1 at q = (1/5, 1/9, −1/5), ×4, 24 cm⁻¹, 2.2 km/s, 8.4 ps, 2.4%; branch 2 at q = (1/5, 1/9, −1/5), ×4, 26 cm⁻¹, 2.5 km/s, 6.5 ps, 2.3%. The modes nearest Γ also stand for the longer waves that the mesh misses, so their shares, and those of the lowest frequencies, depend on the mesh. The four-phonon rates are sampled at random, so the lifetime and share of a mode that is scattered mostly that way can be far off.", "It would be 10% higher without four-phonon scattering, the same with one isotope of each element, and the same by relaxation times. Tunnelling between modes gives 54% of it, or 0.58 W/(m K), which is left out of the shares of the heat above. Our own correction for the longest sound waves, which phono3py's mesh samples poorly, gives 8% of the conductivity. In grains of 100 nm, whose walls scatter every phonon, it is 1.02 W/(m K), or 94% as much. That includes 0.58 W/(m K) of tunnelling, which was calculated again with the walls' scattering added to the modes' widths. Of the heat in those grains, tunnelling aside, half is carried below 42 cm⁻¹ and nine tenths below 335, and the lowest three branches carry 61%. With tunnelling, the conductivity within such a grain is 0.98 W/(m K) along a, 0.95 along b and 1.10 along c. Tunnelling isn't calculated again for the mean values without four-phonon scattering and with one isotope of each element, but is held at 0.58 W/(m K).", "By the fitted force constants, the lowest optical mode at Γ is 56 cm⁻¹, moving the atoms mostly along b, with 90% of its kinetic energy on Bi (81% on Bi2); and the lowest mode of the waves that double the cell, at q = (1/2, 0, 1/2), is 30 cm⁻¹, with 84% of its kinetic energy on Bi (44% on Bi2 and 40% on Bi1) and 13% on O. Under 40 cm⁻¹ the fit can be off by tens of cm⁻¹, and can hide a weak instability. A mode can be low because its atoms are heavy, so these shares needn't show which atom is held most loosely.", "At 600 K its phonons are strongly damped. Heat then also shifts their frequencies, which is left out, and can change the value by a third or more.", "A separate calculation of its harmonic spectrum, by frozen waves, found no imaginary mode at its own wavevectors."]}, "run_times": {"this_property": ["Drawing of randomly displaced supercells: 4 s on 4 vCPUs (AMD EPYC).", "r²SCAN single point, 74 runs: from 26 s (84 atoms, 6 k-points) to 10 min (140 atoms, 6 k-points) on 4 vCPUs, summing to 2.2 h.", "r²SCAN DFPT permittivity and Born charges with their ground state (28 atoms, 48 k-points, further k-points of its own for the field's response): 31 s on 16 vCPUs (AMD EPYC).", "phono3py and FourPhonon, phonon Boltzmann transport with three-phonon scattering and randomly sampled four-phonon processes, after a fit of force constants to given forces (28 atoms, 225 three-phonon q-points): 9.5 min on 16 vCPUs (AMD EPYC).", "Together these used 11 vCPU-hours."]}}